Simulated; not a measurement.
{"formula": "Tl2HgBr2Cl2", "space_group": "C2/m", "property": "spin–orbit splittings at the band edges", "method": {"name": "r²SCAN with spin–orbit coupling", "program": "dft", "known_error": "In our tests on 11 semiconductors with no atom heavier than tellurium, r²SCAN's split-off energies were typically 5% under the measured ones (in Carrier and Wei, arXiv:cond-mat/0403409), while its gaps are usually too narrow, and its spin splittings have had only one test against measurement (Sakano et al., arXiv:1205.3005)."}, "notes": ["The bands, and so the gap, were made self-consistent with spin–orbit coupling, with no atom moved.", "The crystal has an inversion, which with time reversal keeps every level twofold, so no band's spins are split.", "Coordinates of k are in the reciprocal axes of the conventional cell.", "The remaining notes are on the crystal's structure and ground state.", "Without spin–orbit coupling, the gap in r²SCAN+rVV10 of a halide of Tl or Pb is typically about 10% too narrow."], "structure": {"cell": {"a": 15.531, "b": 4.215, "c": 7.638, "beta": 120.31}, "sites": [["Tl", "4i", 0.1473, 0, 0.6115], ["Hg", "2a", 0, 0, 0], ["Br", "4i", 0.4782, 0, 0.231], ["Cl", "4i", 0.19, 0, 0.2485]], "relaxed_in": "r²SCAN+rVV10", "starting_structure": "a calculated one from the Alexandria database"}, "values": {"r²SCAN_gap_without_the_coupling_eV": 1.99, "r²SCAN_gap_with_the_coupling_eV": 1.91, "valence_top_at": "zone-boundary point k = (1, 0, 0)", "conduction_bottom_at": "near k = (0, 0.33, 0)", "valence_spin_splitting_meV": 0, "valence_spin_splitting_coefficient_α_eV_Å": 0, "conduction_spin_splitting_meV": 0, "conduction_spin_splitting_coefficient_α_eV_Å": 0}, "ground_state": {"method": "r²SCAN+rVV10", "program": "dft", "energy_above_hull_meV_per_atom": 39, "magnetic_order": "none"}, "notes_on_the_results": {"notes": ["Without the coupling, neither edge is a threefold level that lies clear of the other bands, so no split-off energy is given."]}, "run_times": {"this_property": ["r²SCAN single point, 2 runs (7 atoms): 11 s (48 k-points) and 14 s (200 k-points) on 4 vCPUs (Intel Xeon).", "r²SCAN single point with band energies, 3 runs (7 atoms, 48 k-points): from 13 s (bands at 15 k-points) to 16 s (bands at 91 k-points) on 4 vCPUs (Intel Xeon), summing to 43 s.", "r²SCAN+SOC single point with band energies (7 atoms, 48 k-points, with a search for the band edges over many further k-points): 14 s on 16 vCPUs (Intel Xeon).", "Together these used 8.3 vCPU-minutes."]}}